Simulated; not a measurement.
{"formula": "Ca3LaTe4", "space_group": "Cmmm", "property": "relaxed structure and formation energy", "method": {"name": "r²SCAN+rVV10", "program": "dft"}, "notes": ["A learned potential took the relaxation's first steps, and DFT finished it. No distortion of lower symmetry was looked for, except any that an order of spins or orbitals brings, so the crystal may be unstable against one.", "The values with spin–orbit coupling rest on a further run, with no atom moved. All the others leave it out.", "The hull is built from a list of measured and predicted phases of these elements, in the same method. Most of those were relaxed by a learned potential and then loosely by DFT, which in a few left the potential's cell as it was.", "The states at the Fermi level are averaged over about 0.1 eV.", "A label such as Ca1 counts that element's sites, in the structure's order.", "The formation energy is relative to fcc Ca, double hcp La and trigonal Te.", "Our list of phases has no other structure of this formula, so none was compared."], "structure": {"cell": {"a": 9.032, "b": 12.743, "c": 4.488}, "sites": [["Ca", "2a", 0, 0, 0], ["Ca", "4f", 0.25, 0.25, 0.5], ["La", "2b", 0.5, 0, 0], ["Te", "4h", 0.2432, 0, 0.5], ["Te", "4i", 0, 0.2471, 0]], "relaxed_in": "r²SCAN+rVV10", "before_relaxation": {"source": "a calculated one from the Alexandria database", "space_group": "Cmmm", "cell": {"a": 9.082, "b": 12.827, "c": 4.52}, "sites": [["Ca", "2a", 0, 0, 0], ["Ca", "4f", 0.25, 0.25, 0.5], ["La", "2b", 0.5, 0, 0], ["Te", "4h", 0.2443, 0, 0.5], ["Te", "4i", 0, 0.2476, 0]]}}, "values": {"formation_energy_eV_per_atom": -1.873, "energy_above_hull_meV_per_atom": 33, "cohesive_energy_eV_per_atom": 4.48, "band_gap_eV": 0.0, "states_at_fermi_level_per_eV_per_atom": 0.29, "unenhanced_sommerfeld_coefficient_mJ_per_K2_per_mol_of_atoms": 0.69, "density_g_per_cm3": 4.95, "volume_Å3_per_atom": 32.29, "magnetic_order": "none", "formation_energy_with_spin_orbit_eV_per_atom": -1.864, "band_gap_with_spin_orbit_eV": 0.0, "states_at_fermi_level_with_spin_orbit_per_eV_per_atom": 0.29, "dimensions_of_bonding": 3, "is_polar": false, "nearest_neighbours_Å": {"Ca–Te": 3.14, "La–Te": 3.22}, "neighbours": {"Ca1": "6 Te (4 at 3.14 and 2 at 3.15 Å) [CaTe₆ octahedron]", "Ca2": "6 Te (4 at 3.18 and 2 at 3.19 Å) [CaTe₆ octahedron]", "La": "6 Te (2 at 3.22 and 4 at 3.23 Å) [LaTe₆ octahedron]", "Te1": "4 Ca (2 at 3.14 and 2 at 3.19 Å) and 2 La at 3.23 Å", "Te2": "5 Ca (1 at 3.15 and 4 at 3.18 Å) and 1 La at 3.22 Å"}, "lowest_mixture_of_other_formulas": [{"formula": "CaTe", "space_group": "Fm-3m", "share_of_atoms": 0.75, "formation_energy_eV_per_atom": -1.927, "structure_is_from": "the Materials Project"}, {"formula": "LaTe", "space_group": "Fm-3m", "share_of_atoms": 0.25, "formation_energy_eV_per_atom": -1.842, "structure_is_from": "the Materials Project"}], "energy_above_that_mixture_meV_per_atom": 33}, "notes_on_the_results": {"notes": ["Through its 6 Te, Ca1 shares edges with 10 Ca and 2 La, and corners with 6 La. Through its 6 Te, Ca2 shares edges with 8 Ca and 4 La, and corners with 6 Ca (Ca–Te–Ca 178 to 179°). Through its 6 Te, La shares edges with 10 Ca and 2 La, and corners with 6 Ca.", "No lower state came from starting with parallel or opposed spins. The first, coarse run had moments, which died in the relaxation."], "on_the_method": {"known_error": "On compounds with a large volume per atom in our tests, it missed measured formation enthalpies by 0.06 eV per atom and volumes by 1.7% on average. Its competing phases and elements may have used any of our builds. Put on one zero, their energies agreed within 0.13 meV per atom in nine of ten, but about one magnetic run in fifty ended in another state."}}, "run_times": {"relaxation_and_ground_state": ["The learned potential PET-MAD, first guess at the structure, which DFT may not use (8 atoms): 15 s on 4 vCPUs (Intel Xeon).", "r²SCAN+rVV10 single point, 7 runs (8 atoms): from 8 s (128 k-points, light settings) to 24 s (336 k-points) on 4 vCPUs (AMD EPYC), summing to 98 s.", "r²SCAN+rVV10 single point, 4 runs (16 atoms, spin-polarised, light settings): from 8 s (4×4×4 k-mesh) to 16 s (64 k-points) on 16 vCPUs (AMD EPYC), summing to 49 s.", "r²SCAN+rVV10 relaxation, 2 runs (8 atoms, 128 k-points, spin-polarised, 5 steps): 14 to 16 s each on 16 vCPUs (AMD EPYC).", "r²SCAN+rVV10 single point with band energies (8 atoms, 180 k-points, bands at 166 k-points): 15 s on 16 vCPUs (AMD EPYC).", "r²SCAN+rVV10 single point with density of states (8 atoms, 105 k-points, 840-point k-mesh for the density of states): 12 s on 16 vCPUs (Intel Xeon).", "r²SCAN+rVV10+SOC single point with density of states (8 atoms, 105 k-points, 840-point k-mesh for the density of states): 43 s on 16 vCPUs (AMD EPYC).", "Together these used 47 vCPU-minutes."]}}